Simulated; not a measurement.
{"formula": "Cs3AcU2S9", "space_group": "P-3m1", "property": "spin–orbit splittings at the band edges", "method": {"name": "r²SCAN with spin–orbit coupling", "program": "dft", "known_error": "In our tests on 11 semiconductors with no atom heavier than tellurium, r²SCAN's split-off energies were typically 5% under the measured ones (in Carrier and Wei, arXiv:cond-mat/0403409), while its gaps are usually too narrow, and its spin splittings have had only one test against measurement (Sakano et al., arXiv:1205.3005)."}, "notes": ["The bands, and so the gap, were made self-consistent with spin–orbit coupling, with no atom moved.", "The crystal has an inversion, which with time reversal keeps every level twofold, so no band's spins are split.", "The remaining notes are on the crystal's structure and ground state.", "The ground state's two gaps alone don't show whether spin–orbit coupling has inverted the bands.", "With spin–orbit coupling a gap in r²SCAN+rVV10 is usually too narrow, unless the bands are inverted, so it needn't be nearer the real one than the gap without."], "caution": "Some of these results are doubtful; see the notes after them.", "values": {"r²SCAN_gap_without_the_coupling_eV": 0.76, "r²SCAN_gap_with_the_coupling_eV": 0.47, "valence_top_at": "A", "conduction_bottom_at": "A", "valence_spin_splitting_meV": 0, "valence_spin_splitting_coefficient_α_eV_Å": 0, "conduction_spin_splitting_meV": 0, "conduction_spin_splitting_coefficient_α_eV_Å": 0}, "structure": {"cell": {"a": 7.533, "c": 9.304}, "sites": [["Cs", "1a", 0, 0, 0], ["Cs", "2d", "1/3", "2/3", 0.3351], ["Ac", "1b", 0, 0, 0.5], ["U", "2d", "1/3", "2/3", 0.8434], ["S", "3e", 0.5, 0, 0], ["S", "6i", 0.178, 0.822, 0.6884]], "relaxed_in": "r²SCAN+rVV10", "starting_structure": "a calculated one from the Alexandria database"}, "ground_state": {"method": "r²SCAN+rVV10", "program": "dft", "energy_above_hull_meV_per_atom": 57, "magnetic_order": "none"}, "notes_on_the_results": {"notes": ["In so narrow a gap the coupling may have inverted the bands, which this calculation doesn't check.", "Without the coupling, the valence edge at A has three levels within 2.1 meV. With it, the second pair of levels there lies 1.3 meV lower than the first, and the third 45 meV lower. The closest fit to one threefold level has a split-off energy of 45 meV. That doesn't count as a value, since unrelated levels can fit so small an energy by chance.", "Without the coupling, the conduction edge isn't a threefold level that lies clear of the other bands, so it gets no split-off energy.", "The remaining notes are on the crystal's structure and ground state.", "At its size, the gap in r²SCAN+rVV10 is typically 20 to 40% too narrow, by our tests, and can be under half the real one."]}, "run_times": {"this_property": ["r²SCAN single point, 2 runs (15 atoms): 49 s (18 k-points) and 96 s (100 k-points) on 4 vCPUs (Intel Xeon).", "r²SCAN single point with band energies (15 atoms, 4×4×4 k-mesh, bands at 38 k-points): 24 s on 16 vCPUs (Intel Xeon).", "r²SCAN single point with band energies (15 atoms, 4×4×4 k-mesh, bands at 3 k-points): 56 s on 4 vCPUs (Intel Xeon).", "r²SCAN+SOC single point with band energies (15 atoms, 36 k-points, with a search for the band edges over many further k-points): 8.9 min on 16 vCPUs (Intel Xeon).", "Together these used 2.7 vCPU-hours."]}}